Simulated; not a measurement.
{"formula": "Y12Ni6Zn", "space_group": "Im-3", "property": "a calculation that gave no result", "of": {"calculation": "magnetocrystalline anisotropy", "settings": {"functional": "r2SCAN", "self-consistent": false}}, "method": {"name": "magnetocrystalline anisotropy, for the crystal as relaxed in r²SCAN", "program": "dft"}, "caution": "The crystal's structure or ground state is in some doubt; see the notes after the results.", "structure": {"cell": {"a": 9.677}, "sites": [["Y", "24g", 0, 0.1872, 0.3015], ["Ni", "12e", 0.1213, 0, 0.5], ["Zn", "2a", 0, 0, 0]], "relaxed_in": "r²SCAN", "starting_structure": "a calculated one from the Alexandria database"}, "ground_state": {"method": "r²SCAN", "program": "dft", "energy_above_hull_meV_per_atom": 16, "magnetic_order": "ferromagnetic", "kind_of_order_is_decided_in_this_method": false}, "notes_on_the_results": {"notes": ["No orbital moments are given, since the spins' response to spin–orbit coupling could not be solved. By its cubic symmetry the crystal has no anisotropy of second order.", "The remaining notes are on the crystal's structure and ground state.", "The magnetic order is undecided, since the lowest states are too close to rank with confidence. DFT often gives a metal weak moments that the real one lacks, so this one's may not be real."]}, "run_times": {"this_calculation": ["r²SCAN single point with force-theorem magnetic anisotropy, stopped by an error (19 atoms, 5×5×5 k-mesh, spin-polarised): 50 s on 16 vCPUs (AMD EPYC)."]}}